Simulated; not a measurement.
{"formula": "Y5In3", "space_group": "Cmmm", "property": "orbital make-up of the electronic states", "method": {"name": "r²SCAN, with Löwdin's projections of the states", "program": "our DFT code", "known_error": "In our tests on 61 crystals, our DFT code and VASP agreed within 0.05 eV on a centre and 1 point on a share nine times in ten, but another choice of orbitals often changes a share by 10 to 60% of itself, and typically moves a centre by 0.1 eV, or by 0.3 for an early metal's d and 0.7 for a metal's p."}, "notes": ["Our DFT code projects the states on free atoms' orbitals, made orthogonal by Löwdin's method, and our own script averages over energy, so counts and shares are approximate.", "A shell's centre is the mean energy of the middle 80% of its filled states, over all its element's atoms, and its marks are the means around their 10% and 90% points. Its count includes its share of the bonds, so a formally empty shell has one too.", "Energies are from the Fermi level, and states are counted down to −17 eV. A shell may have gaps between its marks, so its centre is a mean and needn't be a level. Weight in a distant band can pull a mark far out, and the centre too.", "Densities of states are of both spins, and are converged to about 5%, except beside narrow peaks and in dips. Those at the Fermi level are averaged over about 0.1 eV, so beside a steep edge they take in its tail.", "The rest of the states lies in shells that aren't named, such as most elements' outer s, or in no orbital, as between the atoms. Most metals' empty p shells aren't projected on, so their neighbours' counts and shares take in part of that weight.", "The d shell of Y is wide enough to take in part of the neighbours' states, so its weight in the filled states and at the Fermi level can be too high.", "These states are calculated without spin–orbit coupling, which would split In 5p.", "The remaining notes are on the crystal's structure and ground state.", "r²SCAN can give a metal moments that are too large, or that the real one lacks, and can choose the wrong order."], "structure": {"cell": {"a": 7.79, "b": 11.011, "c": 5.286}, "sites": [["Y", "2a", 0, 0, 0], ["Y", "4e", 0.25, 0.25, 0], ["Y", "4h", 0.2819, 0, 0.5], ["In", "2b", 0.5, 0, 0], ["In", "4j", 0, 0.2118, 0.5]], "relaxed_in": "r²SCAN", "starting_structure": "a calculated one from the Alexandria database"}, "values": {"filled_shells": {"Y 4d": {"electrons_per_atom": 2.0, "centre_eV": -1.38, "lower_mark_eV": -4.5, "upper_mark_eV": -0.2}, "In 5s": {"electrons_per_atom": 1.2, "centre_eV": -5.59, "lower_mark_eV": -6.6, "upper_mark_eV": -3.7}, "In 5p": {"electrons_per_atom": 2.5, "centre_eV": -1.62, "lower_mark_eV": -3.6, "upper_mark_eV": -0.4}}, "states_at_the_fermi_level_per_eV_per_atom": 0.67, "mean_states_per_eV_per_atom_in_ranges_from_the_fermi_level": {"−1.5 to 0 eV": 0.88, "−0.3 to 0 eV": 0.84, "0 to 0.3 eV": 0.58, "0 to 1.5 eV": 0.82}, "shares_at_the_fermi_level_percent": {"Y 4d": 74, "In 5p": 20, "In 5s": 1, "the rest": 5}, "states_at_the_fermi_level_per_eV_per_atom_of_its_element": {"Y 4d": 0.8, "In 5s": 0.015, "In 5p": 0.35}}, "ground_state": {"method": "r²SCAN", "program": "our DFT code", "energy_above_hull_meV_per_atom": 94, "magnetic_order": "antiferromagnetic"}, "notes_on_the_results": {"notes": ["Within 1.5 eV of the Fermi level the density of states, per eV and atom and averaged over about 0.1 eV, is highest (1.26) at −0.40 eV. It stays above half of that from −0.72 to +0.03 eV. Within 1.5 eV of the Fermi level it is lowest (0.52) at −0.85 eV.", "The remaining notes are on the crystal's structure and ground state.", "Another structure of this formula, one built by analogy in space group I4/mcm, lies 91 meV per atom below the crystal."]}, "run_times": {"this_property": ["Our DFT code, r²SCAN single point with density of states (16 atoms, 144 k-points, 847-point k-mesh for the density of states, spin-polarised): 95 s on 16 vCPUs (Intel Xeon)."]}}